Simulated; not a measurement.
{"formula": "In3ICl2", "space_group": "I4/mmm", "property": "spin–orbit splittings at the band edges", "method": {"name": "r²SCAN with spin–orbit coupling", "program": "dft", "known_error": "In our tests on 11 semiconductors with no atom heavier than tellurium, r²SCAN's split-off energies were typically 5% under the measured ones (in Carrier and Wei, arXiv:cond-mat/0403409), while its gaps are usually too narrow, and its spin splittings have had only one test against measurement (Sakano et al., arXiv:1205.3005)."}, "notes": ["The bands, and so the gap, were made self-consistent with spin–orbit coupling, with no atom moved.", "The crystal has an inversion, which with time reversal keeps every level twofold, so no band's spins are split.", "Coordinates of k are in the reciprocal axes of the conventional cell."], "caution": "The crystal's structure or ground state is in some doubt; see the notes after the results.", "structure": {"cell": {"a": 4.643, "c": 19.39}, "sites": [["In", "2a", 0, 0, 0], ["In", "4e", 0, 0, 0.3246], ["I", "2b", 0, 0, 0.5], ["Cl", "4e", 0, 0, 0.1634]], "relaxed_in": "r²SCAN+rVV10", "starting_structure": "a calculated one from the Alexandria database"}, "values": {"r²SCAN_gap_without_the_coupling_eV": 0.72, "r²SCAN_gap_with_the_coupling_eV": 0.69, "valence_top_at": "zone-boundary point k = (0.5, 0, 0.5)", "conduction_bottom_at": "zone-boundary point k = (0.5, 0, 0.5)", "valence_spin_splitting_meV": 0, "valence_spin_splitting_coefficient_α_eV_Å": 0, "conduction_spin_splitting_meV": 0, "conduction_spin_splitting_coefficient_α_eV_Å": 0}, "ground_state": {"method": "r²SCAN+rVV10", "program": "dft", "energy_above_hull_meV_per_atom": 116, "magnetic_order": "none"}, "notes_on_the_results": {"notes": ["Without the coupling, neither edge is a threefold level that lies clear of the other bands, so no split-off energy is given.", "The remaining notes are on the crystal's structure and ground state.", "At its size, the gap in r²SCAN+rVV10 is typically 20 to 40% too narrow, by our tests, and can be under half the real one."]}, "run_times": {"this_property": ["r²SCAN single point, 2 runs (6 atoms): 9 s (75 k-points) and 12 s (243 k-points) on 4 vCPUs (Intel Xeon).", "r²SCAN single point with band energies, 2 runs (6 atoms, 100 k-points): 9 s (bands at 5 k-points) and 16 s (bands at 61 k-points) on 4 vCPUs (Intel Xeon).", "r²SCAN+SOC single point with band energies (6 atoms, 64 k-points, with a search for the band edges over many further k-points): 10 s on 16 vCPUs (Intel Xeon).", "Together these used 5.7 vCPU-minutes."]}}